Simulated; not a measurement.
{"formula": "Sc3Ti4", "space_group": "P6_3/m", "property": "Bader charges", "method": {"name": "r²SCAN, with Bader's analysis of the density", "program": "our DFT code", "known_error": "In our tests on over 100 crystals, our DFT code's and VASP's mean charges of an element differed by 0.01 e in the median, and by about 0.3 e at most, in perchlorates, where our DFT code's match a calculation with all the electrons."}, "notes": ["Sites are numbered by element in the order of the structure's list, and are given only where an element's atoms differ by 0.05 e or more.", "A range is over the atoms of one site, which the magnetic order or its distortion makes unlike.", "A Bader charge is not an oxidation state: in a salt it's usually smaller, and in an alloy it also counts how the atoms share the space.", "Our own script averages the atoms' charges, and gives any maximum of the density on a bond between two like atoms of a non-metal or metalloid to those atoms.", "Electrons between the atoms, as in an electride, count as an atom's unless the density has a maximum there."], "caution": "The crystal's structure or ground state is in some doubt; see the notes after the results.", "structure": {"cell": {"a": 8.257, "c": 4.803}, "sites": [["Sc", "6h", 0.0593, 0.2565, 0.25], ["Ti", "2c", "1/3", "2/3", 0.25], ["Ti", "6h", 0.498, 0.3923, 0.25]], "relaxed_in": "r²SCAN", "starting_structure": "a calculated one from the Open Quantum Materials Database"}, "values": {"mean_charges_e": {"Sc": 0.85, "Ti": -0.64}, "charges_of_unlike_sites_e": {"Ti1": -0.23, "Ti2": {"from": -0.83, "to": -0.68}}, "mean_basin_volumes_Å3": {"Sc": 16.0, "Ti": 23.4}}, "ground_state": {"method": "r²SCAN", "program": "our DFT code", "energy_above_hull_meV_per_atom": 83, "magnetic_order": "antiferromagnetic"}, "notes_on_the_results": {"notes": ["The remaining notes are on the crystal's structure and ground state.", "DFT often gives a metal weak moments that the real one lacks, so this one's may not be real.", "In its magnetic order, a distortion strains the crystal by up to 0.4% and shifts atoms by up to 0.02 Å, which is averaged out in the structure that is given."]}, "run_times": {"this_property": ["Our DFT code, r²SCAN single point with Bader charges (28 atoms, 180 k-points, spin-polarised): 3.7 min on 16 vCPUs (AMD EPYC)."]}}